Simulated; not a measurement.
{"material": "RuAl(110) on TiC(001) (rock salt structure)", "family": "metal films on conducting carbides and nitrides", "design": {"metal": "RuAl(110)", "substrate": "TiC(001)"}, "interface": "RuAl(110) on TiC(001) (rock salt structure)", "metal_structure": "caesium chloride", "model": "A clean film on a clean face, at 0 K. It is strained to a common cell with at least six of its atoms to a layer, and never to a smaller one or a multiple of that, even where the two lattices match, so it usually meets the face at many different sites. The work of adhesion is the work to part them, or twice the metal's surface energy if that is less. The contact angle follows from it by the Young–Dupré equation.", "method": "r²SCAN+rVV10 with PAW at 450 eV, in the DFT code. The learned potential PET-MAD searched for the face's reconstruction and the film's placing, and DFT relaxed the lowest that it found, with the ceramic's lower half held and the film's outer layers rigid. There is no dipole correction. Each material's crystal and surface energy, and an insulator's band edges, were calculated once beforehand, and aren't among this design's timed runs.", "check_against_measurements": {"summary": "The work of adhesion was compared with published wetting, mostly read at second hand (Samsonov 1980, Xiao 1996, Nicholas 1998, Frage 2002, and others). Nearly all is of liquid drops, whose works were divided by 0.78, the median ratio of the liquids' measured tensions to the calculated surface energies. Only six pairs on these crystals were scored, too few for a verdict. Changes between Ag, Cu, Co and Ni on TiN were 0.89 J/m² off, against 1.68 for predicting none. The one change of substrate was 2.7 J/m² off, against a single doubtful angle for Co on ZrN, so the least change is supported only for a change of metal. On TiN and TiC, Ag, Cu, Co and Sn came out 0.5 to 1.2 J/m² too high. Pairs that reacted in the laboratory or were disputed were left out, though some are allowed here, such as Co on TiC. The angle was not scored, and the height is unchecked. Those six are all on the rock salt structure. Two that were found later, Cu on Mo₂C and Ag on Ti₂SnC, were missed by 0.1 and 0.2 J/m². The second was calculated to wet fully, so its value is just twice silver's surface energy. The other structures are unchecked, as are films of Sb, Bi and compounds.", "properties": {"work of adhesion": {"bar": "missed, with an error in a change of 1.30 J/m² where at most 0.45 was allowed, on 4 independent changes where 8 were needed", "least_change_taken_as_resolved": "1.5 J/m²"}}}, "warnings": ["The film is perfectly ordered, and none of its elements is let gather at a face. Its contact angle is only formal."], "work_of_adhesion_J_per_m2": 3.36, "work_to_part_J_per_m2": 3.36, "work_to_part_before_sides_relax_J_per_m2": 4.29, "work_to_part_by_PET_MAD_J_per_m2": 3.16, "contact_angle_degrees": 76, "metal_surface_energy_J_per_m2": 2.7, "ceramic_surface_energy_mean_of_both_faces_J_per_m2": 2.1, "first_layer_above_highest_ceramic_atom_angstrom": 1.65, "first_layer_to_nearest_ceramic_atom": {"Al–C": {"least_angstrom": 2.16, "mean_angstrom": 2.25}, "Al–Ti": {"least_angstrom": 2.63, "mean_angstrom": 2.73}, "Ru–C": {"least_angstrom": 2.15, "mean_angstrom": 2.24}, "Ru–Ti": {"least_angstrom": 2.51, "mean_angstrom": 2.55}}, "in_the_top_angstrom_of_a_cell_of_the_bare_face": "1 C and 1 Ti", "area_angstrom2": 37.3, "film_principal_strains": [0.0263, -0.0324], "angle_as_laid_between_film_shortest_in_plane_bond_and_face_shortest_repeat_degrees": 11.3, "k_mesh": [6, 3, 1], "crystals": ["RuAl is indexed in Pm-3m, with a = 2.977 Å, as DFT relaxed it. It started from the Crystallography Open Database's entry 1527371, which PET-MAD relaxed first."], "structure_relaxed_by_PET_MAD": {"cell_angstrom": [[3.055, 3.055, 0.0], [-6.111, 6.111, 0.0], [0.0, 0.0, 26.031]], "elements": ["C", "C", "C", "C", "Ti", "Ti", "Ti", "Ti", "C", "C", "C", "C", "Ti", "Ti", "Ti", "Ti", "C", "C", "C", "C", "Ti", "Ti", "Ti", "Ti", "C", "C", "C", "C", "Ti", "Ti", "Ti", "Ti", "Al", "Al", "Al", "Ru", "Ru", "Ru", "Al", "Al", "Al", "Ru", "Ru", "Ru", "Al", "Al", "Al", "Ru", "Ru", "Ru", "Al", "Al", "Al", "Ru", "Ru", "Ru"], "positions_angstrom": [[-1.527, 4.582, 5.5], [-1.527, 7.637, 5.5], [-4.583, 7.637, 5.5], [1.528, 4.582, 5.5], [-3.055, 3.055, 5.599], [-3.055, 6.11, 5.599], [-6.11, 6.11, 5.599], [0.0, 3.055, 5.599], [-3.055, 3.055, 7.687], [-3.055, 6.111, 7.687], [0.0, 0.0, 7.687], [0.0, 3.055, 7.687], [-1.528, 4.583, 7.687], [-4.583, 4.583, 7.687], [1.528, 1.528, 7.687], [-1.528, 1.528, 7.687], [-1.524, 4.584, 9.874], [-4.566, 4.569, 9.846], [1.519, 1.517, 9.833], [-1.539, 1.542, 9.846], [-3.054, 3.058, 9.774], [-3.039, 6.106, 9.826], [-0.01, -0.009, 9.835], [-0.005, 3.072, 9.826], [-3.064, 3.049, 12.578], [-3.055, 6.096, 12.22], [-0.041, -0.041, 11.978], [-0.016, 3.056, 12.222], [-1.52, 4.592, 11.947], [-4.626, 4.646, 11.913], [-4.613, 7.608, 11.882], [-1.465, 1.485, 11.913], [2.998, 5.057, 14.266], [0.822, 6.931, 14.366], [-1.052, 9.106, 14.268], [2.618, 2.616, 14.023], [0.282, 4.444, 14.061], [-1.665, 6.393, 14.061], [1.446, 3.476, 16.262], [-0.628, 5.481, 16.32], [-2.634, 7.554, 16.263], [4.012, 4.009, 16.322], [1.933, 5.989, 16.324], [-0.12, 8.04, 16.325], [2.958, 4.991, 18.426], [0.921, 7.028, 18.426], [-1.116, 9.065, 18.426], [2.449, 2.445, 18.426], [0.412, 4.482, 18.426], [-1.625, 6.519, 18.426], [1.43, 3.464, 20.531], [-0.607, 5.5, 20.531], [-2.644, 7.537, 20.531], [3.976, 3.973, 20.531], [1.94, 6.01, 20.531], [-0.097, 8.047, 20.531]]}, "structure_relaxed_by_DFT": {"cell_angstrom": [[3.055, 3.055, 0.0], [-6.111, 6.111, 0.0], [0.0, 0.0, 26.031]], "elements": ["C", "C", "C", "C", "Ti", "Ti", "Ti", "Ti", "C", "C", "C", "C", "Ti", "Ti", "Ti", "Ti", "C", "C", "C", "C", "Ti", "Ti", "Ti", "Ti", "C", "C", "C", "C", "Ti", "Ti", "Ti", "Ti", "Al", "Al", "Al", "Ru", "Ru", "Ru", "Al", "Al", "Al", "Ru", "Ru", "Ru", "Al", "Al", "Al", "Ru", "Ru", "Ru", "Al", "Al", "Al", "Ru", "Ru", "Ru"], "positions_angstrom": [[-1.527, 4.582, 5.5], [-1.527, 7.637, 5.5], [-4.583, 7.637, 5.5], [1.528, 4.582, 5.5], [-3.055, 3.055, 5.599], [-3.055, 6.11, 5.599], [-6.11, 6.11, 5.599], [0.0, 3.055, 5.599], [-3.055, 3.055, 7.687], [-3.055, 6.111, 7.687], [0.0, 0.0, 7.687], [0.0, 3.055, 7.687], [-1.528, 4.583, 7.687], [-4.583, 4.583, 7.687], [1.528, 1.528, 7.687], [-1.528, 1.528, 7.687], [-1.529, 4.582, 9.859], [-4.566, 4.569, 9.837], [1.522, 1.522, 9.831], [-1.541, 1.544, 9.838], [-3.054, 3.056, 9.773], [-3.04, 6.106, 9.81], [-0.004, -0.004, 9.827], [-0.004, 3.07, 9.81], [-3.055, 3.056, 12.52], [-3.057, 6.096, 12.229], [-0.028, -0.029, 11.972], [-0.014, 3.053, 12.229], [-1.51, 4.6, 11.94], [-4.622, 4.636, 11.917], [-4.612, 7.608, 11.89], [-1.473, 1.488, 11.917], [2.996, 5.048, 14.263], [0.808, 6.917, 14.359], [-1.061, 9.106, 14.262], [2.596, 2.594, 14.033], [0.276, 4.442, 14.057], [-1.668, 6.386, 14.058], [1.436, 3.476, 16.273], [-0.628, 5.482, 16.334], [-2.633, 7.546, 16.273], [4.004, 4.003, 16.31], [1.934, 5.985, 16.31], [-0.125, 8.044, 16.31], [2.954, 4.99, 18.411], [0.917, 7.027, 18.411], [-1.119, 9.064, 18.411], [2.445, 2.444, 18.411], [0.408, 4.481, 18.411], [-1.629, 6.518, 18.411], [1.427, 3.462, 20.516], [-0.61, 5.499, 20.516], [-2.647, 7.536, 20.516], [3.973, 3.972, 20.516], [1.936, 6.008, 20.516], [-0.101, 8.045, 20.516]]}, "notes_on_the_results": {"warnings": ["The ceramic's highest atom, from which the height is taken, is one C that stands 0.49 Å higher than the top of the bare face. It needn't have risen alone."]}, "run_times": ["search of a film's placings with PET-MAD (56 atoms): 45 s on 16 vCPUs (AMD EPYC).", "r²SCAN+rVV10 relaxation of a slab, 5 runs (24 to 56 atoms): 21 to 107 s each on 16 vCPUs (AMD EPYC, Intel Xeon)."]}